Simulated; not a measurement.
{"formula": "K2BaUF8", "space_group": "I-4m2", "property": "relaxed structure and formation energy", "method": {"name": "r²SCAN+U (U = 1 eV on uranium)", "program": "dft", "known_error": "On oxides and halides of Ce and uranium in our tests, it missed measured formation enthalpies by 0.04 eV per atom on average."}, "notes": ["A learned potential took the relaxation's first steps, and DFT finished it. No distortion of lower symmetry was looked for, except any that an order of spins or orbitals brings, so the crystal may be unstable against one.", "The values with spin–orbit coupling rest on a further run, with no atom moved and the spins started along c. All the others leave it out.", "The hull is built from a list of measured and predicted phases of these elements, in the same method. Most of those were relaxed by a learned potential and then loosely by DFT, which in a few left the potential's cell as it was.", "The energies of the metals with a U, and of O₂, F₂ and Cl₂, each have a shift that is fitted to measured formation enthalpies.", "In our tests on fluorides of Cr and Co, the method favoured the metal's higher valence by about 0.2 eV per metal atom, which bears on the energy above the hull.", "A label such as K1 counts that element's sites, in the structure's order.", "The formation energy is relative to bcc K, bcc Ba, uranium's fitted energy and F₂'s fitted energy.", "Our list of phases has no other structure of this formula, so none was compared.", "The moments on uranium are the spins alone, without the orbital moment, which opposes the spin and is usually as large or larger. The real moments on uranium, and their order, may be quite different, or they may vanish.", "Uranium has no stable isotope, so this crystal is radioactive.", "The formation energy isn't corrected for spin–orbit coupling.", "In our tests on UO₂, CeO₂ and CeF₃, the gap in r²SCAN+U was about 1 to 3 eV too narrow (against the measured gaps in Chen and Kaltsoyannis, J. Phys. Chem. C 126, 11426, 2022; Lukens et al., Chemical Science, 2023; and Itoh et al., Journal of Luminescence, 2009).", "With spin–orbit coupling a gap in r²SCAN+U is usually too narrow, so it needn't be nearer the real one than the gap without.", "r²SCAN+U can choose the wrong magnetic order, or give one to a crystal that really has none."], "caution": "Some of these results are doubtful; see the notes after them.", "structure": {"cell": {"a": 6.005, "c": 11.784}, "sites": [["K", "2a", 0, 0, 0], ["K", "2c", 0, 0.5, 0.25], ["Ba", "2b", 0, 0, 0.5], ["U", "2d", 0, 0.5, 0.75], ["F", "16j", 0.219, 0.2763, 0.6364]], "relaxed_in": "r²SCAN+U (U = 1 eV on uranium)", "before_relaxation": {"source": "a calculated one from the Alexandria database", "space_group": "I-4m2", "cell": {"a": 6.088, "c": 11.885}, "sites": [["K", "2a", 0, 0, 0], ["K", "2c", 0, 0.5, 0.25], ["Ba", "2b", 0, 0, 0.5], ["U", "2d", 0, 0.5, 0.75], ["F", "16j", 0.2166, 0.2779, 0.6368]]}}, "values": {"formation_energy_eV_per_atom": -3.788, "energy_above_hull_meV_per_atom": 11, "band_gap_eV": 1.95, "gap_is_direct": true, "least_direct_gap_eV": 1.95, "density_g_per_cm3": 4.73, "volume_Å3_per_atom": 17.7, "magnetic_order": "ferromagnetic", "kind_of_order_is_decided_in_this_method": false, "net_moment_μB_per_formula_unit": 2.0, "band_gap_with_spin_orbit_eV": 1.74, "dimensions_of_bonding": 3, "is_polar": false, "nearest_neighbours_Å": {"U–F": 2.31, "Ba–F": 2.66, "K–F": 2.69}, "neighbours": {"K1": "8 F at 2.69 Å [KF₈ cube]", "K2": "8 F at 2.72 Å [distorted KF₈ cube]", "Ba": "8 F at 2.66 Å [BaF₈ cube]", "U": "8 F at 2.31 Å [UF₈ cube]", "F": "1 U at 2.31 Å, 1 Ba at 2.66 Å and 2 K at 2.69 and 2.72 Å"}, "lowest_mixture_of_other_formulas": [{"formula": "K2UF6", "space_group": "Immm", "share_of_atoms": 0.75, "formation_energy_eV_per_atom": -3.667, "structure_is_from": "the Materials Project"}, {"formula": "BaF2", "space_group": "Fm-3m", "share_of_atoms": 0.25, "formation_energy_eV_per_atom": -4.197, "structure_is_from": "the Materials Project"}], "energy_above_that_mixture_meV_per_atom": 11}, "notes_on_the_results": {"notes": ["The lowest orders that were compared lie within 1 meV per magnetic atom of each other, so in this method the crystal would order only below about 10 K, if at all, unless other pairs of spins couple more strongly.", "Through its 8 F, Ba shares edges with 4 U. Through its 8 F, U shares edges with 4 Ba. That count leaves out K.", "The K₂UF₆ in the mixture lies 3 meV per atom below a measured form, which is in space group P-62m (COD 2106848).", "The magnetic order is undecided, since the lowest states are too close to rank with confidence.", "An order of the f orbitals strains the crystal by up to 0.9% and shifts atoms by up to 0.03 Å, which is averaged out in the structure that is given. Before that averaging, U has 8 F (4 at 2.28 and 4 at 2.33 Å).", "Occupations of the f shells' natural orbitals, out of 1 for each spin, with U = 1 eV on uranium: U, majority 0.99 × 2, 0.10, 0.06, 0.05 × 2, 0.04 and minority 0.10, 0.05 × 3, 0.04, 0.03 × 2. These 5f orbitals are found without spin–orbit coupling, which would mix them, so the real states are combinations of them.", "The electrons with a U may settle in several states, and this is the lowest that a search found in this cell. The orbitals with a U have less symmetry than the starting structure, and the atoms were free to follow.", "The band gap is direct, at the zone-boundary point k = (0.5, 0, 0.5). Both edges of the gap belong to the majority spin. The valence bands are as high at the zone-boundary point k = (0.5, 0.5, 0), to within 0.01 eV. Here k is in the reciprocal axes of the conventional cell."]}, "run_times": {"relaxation_and_ground_state": ["The learned potential PET-OMat, first guess at the structure, which DFT may not use (12 atoms): 7 s on 4 vCPUs (AMD EPYC).", "r²SCAN+U single point, 14 runs: from 29 s (12 atoms, 3×3×3 k-mesh, spin-polarised, light settings) to 3.0 min (24 atoms, 24 k-points, spin-polarised, light settings) on 4 vCPUs (Intel Xeon), summing to 18 min.", "r²SCAN+U single point, 3 runs (24 atoms, spin-polarised, light settings): from 35 s (24 k-points) to 54 s (25 k-points) on 16 vCPUs (Intel Xeon), summing to 2.1 min.", "r²SCAN+U search for the lowest filling of the orbitals, 3 runs (12 atoms, 16 k-points, spin-polarised, light settings): 23 s to 4.5 min each on 4 vCPUs (Intel Xeon), summing to 6.4 min.", "r²SCAN+U relaxation, 5 runs (spin-polarised): from 91 s (12 atoms, 200 k-points, 2 steps) to 6.2 min (24 atoms, 100 k-points, 2 steps) on 16 vCPUs (Intel Xeon), summing to 14 min.", "r²SCAN+U single point with band energies, 2 runs (12 atoms, 200 k-points, spin-polarised): 65 s (bands at 53 k-points) and 1.8 min (bands at 110 k-points) on 16 vCPUs (Intel Xeon).", "r²SCAN+U single point with band energies (12 atoms, 32 k-points, bands at 16 k-points, spin-polarised): 78 s on 4 vCPUs (Intel Xeon).", "r²SCAN+U+SOC single point with band energies, 2 runs (12 atoms, 32 k-points): 74 s (bands at 16 k-points) and 3.9 min (with a search for the band edges over many further k-points) on 16 vCPUs (AMD EPYC).", "Together these used 8.1 vCPU-hours."]}}